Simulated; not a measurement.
{"formula": "MgCuIn2", "space_group": "P4mm", "property": "relaxed structure and formation energy", "method": {"name": "r²SCAN", "program": "dft", "known_error": "On alloys and other crystals with few anions or none in our tests, it missed measured formation enthalpies by 0.05 eV per atom and volumes by 1.5% on average. Its competing phases and elements may have used any of our builds. Put on one zero, their energies agreed within 0.13 meV per atom in nine of ten, but about one magnetic run in fifty ended in another state."}, "notes": ["A learned potential took the relaxation's first steps, and DFT finished it. No distortion of lower symmetry was looked for, except any that an order of spins or orbitals brings, so the crystal may be unstable against one.", "The hull is built from a list of measured and predicted phases of these elements, in the same method. Most of those were relaxed by a learned potential and then loosely by DFT, which in a few left the potential's cell as it was.", "In our tests the cohesive energies of 22 transition metals missed by 0.4 eV per atom on average, and a compound carries its elements' errors in proportion.", "The states at the Fermi level are averaged over about 0.1 eV.", "A label such as In1 counts that element's sites, in the structure's order.", "The formation energy is relative to hcp Mg, fcc Cu and tetragonal In."], "values": {"formation_energy_eV_per_atom": 0.001, "energy_above_hull_meV_per_atom": 116, "cohesive_energy_eV_per_atom": 2.6, "band_gap_eV": 0.0, "states_at_fermi_level_per_eV_per_atom": 0.41, "unenhanced_sommerfeld_coefficient_mJ_per_K2_per_mol_of_atoms": 0.98, "density_g_per_cm3": 6.49, "volume_Å3_per_atom": 20.31, "magnetic_order": "none", "dimensions_of_bonding": 3, "is_polar": true, "nearest_neighbours_Å": {"Mg–Cu": 2.73, "Cu–In": 2.79, "In–In": 3.11}, "neighbours": {"Mg": "4 Cu at 2.73 Å, 4 Mg at 3.11 Å and 5 In (4 at 3.24 and 1 at 3.34 Å)", "Cu": "4 Mg at 2.73 Å, 4 In at 2.79 Å and 4 Cu at 3.11 Å [distorted cuboctahedron]", "In1": "4 Cu at 2.79 Å, 8 In (4 at 3.11 and 4 at 3.46 Å) and 1 Mg at 3.34 Å", "In2": "8 In (4 at 3.11 and 4 at 3.46 Å) and 4 Mg at 3.24 Å [cuboctahedron]"}, "lowest_mixture_of_other_formulas": [{"formula": "MgCu2In2", "space_group": "P-3m1", "share_of_atoms": 0.417, "formation_energy_eV_per_atom": -0.12, "structure_is_by_analogy": true}, {"formula": "MgIn", "space_group": "P4/mmm", "share_of_atoms": 0.333, "formation_energy_eV_per_atom": -0.136, "structure_is_from": "the Materials Project"}, {"formula": "CuIn2", "space_group": "Fm-3m", "share_of_atoms": 0.25, "formation_energy_eV_per_atom": -0.078, "structure_is_by_analogy": true}], "energy_above_that_mixture_meV_per_atom": 116}, "structure": {"cell": {"a": 3.111, "c": 8.393}, "sites": [["Mg", "1a", 0, 0, 0], ["Cu", "1b", 0.5, 0.5, 0.1923], ["In", "1a", 0, 0, 0.3976], ["In", "1b", 0.5, 0.5, 0.7159]], "relaxed_in": "r²SCAN", "before_relaxation": {"source": "a calculated one from the Alexandria database", "space_group": "P4mm", "cell": {"a": 3.212, "c": 8.182}, "sites": [["Mg", "1a", 0, 0, 0], ["Cu", "1b", 0.5, 0.5, 0.188], ["In", "1a", 0, 0, 0.3987], ["In", "1b", 0.5, 0.5, 0.7175]]}}, "notes_on_the_results": {"notes": ["Another structure of this formula, one built by analogy in space group Cmcm, lies 95 meV per atom below the crystal. That structure has a formation energy of −0.094 eV per atom and 20.1 Å³ per atom, and is listed with 8 atoms in its primitive cell. On its own mesh of k-points, that structure's gap is zero in r²SCAN.", "No moments survive from a start with parallel spins."]}, "run_times": {"relaxation_and_ground_state": ["The learned potential PET-MAD, first guess at the structure, which DFT may not use (4 atoms): 8 s on 4 vCPUs (AMD EPYC).", "r²SCAN single point, 3 runs (4 atoms): from 10 s (100 k-points, spin-polarised) to 13 s (384 k-points, light settings) on 4 vCPUs (Intel Xeon), summing to 34 s.", "r²SCAN relaxation (4 atoms, 432 k-points, 6 steps): 19 s on 4 vCPUs (Intel Xeon).", "r²SCAN relaxation (4 atoms, 2,560 k-points, 5 steps): 18 s on 16 vCPUs (Intel Xeon).", "r²SCAN single point with band energies (4 atoms, 588 k-points, bands at 247 k-points): 18 s on 4 vCPUs (Intel Xeon).", "Together these used 10 vCPU-minutes."]}}